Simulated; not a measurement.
{"formula": "Fe4P3", "space_group": "C2/m", "property": "magnetic ground state among collinear orders", "method": {"name": "r²SCAN", "program": "dft", "known_error": "On metals of V to Ni other than oxides and halides in our tests, it told rightly whether a magnet has a net moment or is an antiferromagnet in 82 of 96, made strong magnets' net moments 14% too large on average, and gave moments to 13 of 22 that have no magnetic order. Its competing phases and elements may have used any of our builds. Put on one zero, their energies agreed within 0.13 meV per atom in nine of ten, but about one magnetic run in fifty ended in another state."}, "notes": ["The moments are spins alone, and a site's is that within a sphere whose radius is about 0.4 of its atom's shortest bond.", "A label such as Fe1 counts that element's sites, in the structure's order.", "r²SCAN puts the magnetic metals Cr, Fe and Co too low in energy beside many of their compounds, so one that has been made can seem unstable, most of all where that element is among its competing phases.", "Plain r²SCAN's moments in the antiferromagnetic metals that we tested were about right where the measured ones are large, but 1 to 2 μB too high where those are about 2 μB or less. Plain r²SCAN also gives moments, small or large, to many metals that have no magnetic order."], "caution": "Some of these results are doubtful; see the notes after them.", "structure": {"cell": {"a": 12.466, "b": 3.101, "c": 8.584, "beta": 99.83}, "sites": [["Fe", "2a", 0, 0, 0], ["Fe", "2c", 0, 0, 0.5], ["Fe", "4i", 0.2161, 0, 0.1795], ["Fe", "4i", 0.3436, 0, 0.566], ["Fe", "4i", 0.43, 0, 0.2578], ["P", "4i", 0.0621, 0, 0.2641], ["P", "4i", 0.1818, 0, 0.6506], ["P", "4i", 0.344, 0, 0.0069]], "relaxed_in": "r²SCAN", "starting_structure": "a guess, made by putting other elements into a known structure and scaling its cell"}, "values": {"magnetic_order": "antiferromagnetic", "kind_of_order_is_decided_in_this_method": true, "net_moment_μB_per_formula_unit": 0.0, "site_moments_μB": {"Fe1": [2.07, -2.07], "Fe2": [2.42, -2.42], "Fe3": [1.11, -1.11], "Fe4": [2.01, -2.01], "Fe5": [1.76, -1.76], "P1": [0.04, -0.04]}, "list_of_orders": [{"order": "the ground state's order (spins opposed in none of the Fe2–Fe5 pairs at 2.60 Å, all of the Fe3–Fe5 pairs at 2.65 Å, none of the Fe1–Fe3 pairs at 2.86 Å and all of the Fe4–Fe4 pairs at 2.86 Å)", "energy_meV_per_magnetic_atom": -37}, {"order": "spins opposed in none of the Fe2–Fe5 pairs at 2.60 Å, none of the Fe3–Fe5 pairs at 2.65 Å, all of the Fe1–Fe3 pairs at 2.86 Å and all of the Fe4–Fe4 pairs at 2.86 Å", "energy_meV_per_magnetic_atom": -23}, {"order": "spins opposed in none of the Fe2–Fe5 pairs at 2.60 Å, half of the Fe3–Fe5 pairs at 2.65 Å, half of the Fe1–Fe3 pairs at 2.86 Å and none of the Fe4–Fe4 pairs at 2.86 Å", "energy_meV_per_magnetic_atom": -15.1}, {"order": "parallel spins", "energy_meV_per_magnetic_atom": 0}, {"order": "spins opposed in all of the Fe2–Fe5 pairs at 2.60 Å, all of the Fe3–Fe5 pairs at 2.65 Å, none of the Fe1–Fe3 pairs at 2.86 Å and all of the Fe4–Fe4 pairs at 2.86 Å", "energy_meV_per_magnetic_atom": 44}]}, "ground_state": {"method": "r²SCAN", "program": "dft", "energy_above_hull_meV_per_atom": 64}, "notes_on_the_results": {"notes": ["By their coarse meshes of k-points, the list's energies can be several meV off.", "Spins are parallel out to 2.62 Å, and opposed in all of the Fe3–Fe5 pairs at 2.64 Å and in none of the Fe1–Fe3 pairs at 2.87 Å.", "This is the lowest state found from 72 collinear starts. The list's distances and energies, per Fe, are from rougher runs with fewer k-points, on the structure relaxed from parallel spins. With the two compared states relaxed and with the full k-points, this state lies 40 meV per Fe below parallel spins. The list leaves out further states, from −14.3 up."]}}